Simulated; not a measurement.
{"series": "O K edges: oxygen vacancies in amorphous In–Ga–Zn oxide (In:Ga:Zn = 5:1:3)", "what_changes": "the site", "about": "These values are gathered from the members' own records, and the series may have further members that aren't given here. A pair of members is compared in the methods that have both. The methods disagree on it if two put it in opposite orders, each by more than any stated margin, and it's otherwise too close to tell if one is within that margin. Signs are counted likewise. A percentage is null where the mean size is within the margin. Agreement between methods doesn't show that they're right.", "quantities": [{"quantity": "the edge of the most changed O within 4 Å at charge +2, in eV", "methods_and_checks": ["Plane-wave PAW DFT in VASP 6.6.1, with the potentials In_d, Ga_d_GW, Zn, O and H, at 450 eV, in a periodic amorphous cell of about 72 metal atoms, made self-consistent at the one k-point (¼, ¼, ¼). Each run begins with a rough one in PBEsol, which in a charged cell gives a BRMIX warning, as it starts from neutral atoms. Every run is a single point at a structure that r²SCAN relaxed in our DFT code, in a cell that a learned potential had quenched. A defect's structure is a minimum from a search about one site. It needn't be the lowest there, nor its charge the stable one. The cell has one defect for about 100 O, and a uniform background cancels any charge. Its O are matched to the perfect film's by the least movement, which also names any vacant site, and a distance from the defect is from the nearest of that site and its H. The O K edge is the absorption of X-rays by one O's 1s electron, in the dipole approximation, as the mean of three polarisations. The cell is made self-consistent, without spin, with a whole 1s electron or half of one taken from that O and from the cell, in the meta-GGA r²SCAN or LAK. With that density held, the empty levels are found at four special k-points. A line's energy is its level, plus the cost in total energy of the whole hole in the same functional, plus one constant for each method, which puts crystalline ZnO's highest peak at 537.6 eV, the median of seven published spectra, which span 1.1 eV. Lines are Gaussians, 1 eV wide at half height, and there are no vibrations or excitations of a second electron. Everything is for 528 to 548 eV. The edge is where the cross-section first reaches 0.25 Mb, the mean energy is weighted by it, and a peak is a maximum that stands out by 3% of the highest. An initial-state shift is the depth of r²SCAN's 1s level with no hole, less the mean in the perfect cell. For that, the levels of the half of the atoms that lie furthest from the defect are aligned with the perfect cell's. The O is the hydroxyl's, or at a vacancy the one within 4 Å whose level the vacancy changes most, up or down. It's compared with the O at the same site of the perfect film. A film's spectrum would be the mean over all its O. The initial-state shifts aren't corrected for the charged defect's periodic images or background. In, Ga and Zn count as bonded to O within 2.65, 2.35 and 2.5 Å, and to H within 2.45, 2.2 and 2.25, and H to O within 1.3. At three sites in r²SCAN with a whole hole, a 3×3×3 mesh in place of the four k-points changed the cross-section by 1% on average, and moved the edge and peaks by at most 0.1 eV, though a faint peak can come or go. No larger cell was tried, and no second code has repeated a spectrum. Six measured peaks of crystalline β-Ga₂O₃, In₂O₃ and Mg(OH)₂ were compared with our nearest ones. On the scale that we had fixed beforehand, from the highest peaks of ZnO and MgO, r²SCAN's with a whole hole were 1.0 eV off on average, or 30% of the peaks' spacing, which misses our bar of 15%. That matched different peaks of MgO, so after seeing the spectra we set the scale here on ZnO alone. On it the miss is 0.5 eV (15%) with a whole hole in either functional, which is no fresh test. Half a hole does as well on the oxides, but gives no separate first peak in the hydroxide. The heights weren't checked, and we found no measured spectrum of a film like these or of a defect."], "members": [{"note": "Its form leaves a lasting rearrangement of the film. Its form relaxes to another structure in HSE06.", "r²SCAN, whole hole": 530.99, "r²SCAN, half a hole": 530.64, "LAK, whole hole": 530.9}, {"member": "cell 1, site 110, O 148 (In3Zn)", "r²SCAN, half a hole": 531.55, "LAK, whole hole": 531.72}, {"member": "cell 1, site 118, O 144 (In3Zn)", "r²SCAN, half a hole": 530.84, "LAK, whole hole": 531.08}, {"r²SCAN, whole hole": 532.03, "r²SCAN, half a hole": 532.04, "LAK, whole hole": 531.95}, {"note": "Its form leaves a lasting rearrangement of the film.", "r²SCAN, whole hole": 531.53, "LAK, whole hole": 531.45}, {"note": "Its form leaves a lasting rearrangement of the film. Its form lies over another that a wider search found at its site."}, {"note": "Its form leaves a lasting rearrangement of the film. Its form lies over another that a wider search found at its site."}, {"r²SCAN, whole hole": 531.19, "r²SCAN, half a hole": 530.99, "LAK, whole hole": 530.94}, {"member": "cell 2, site 94, O 96 (In2Zn2)"}, {"note": "Its form leaves a lasting rearrangement of the film.", "r²SCAN, whole hole": 531.99, "r²SCAN, half a hole": 531.79, "LAK, whole hole": 531.88}, {"LAK, whole hole": 531.42}, {"r²SCAN, whole hole": 531.08, "r²SCAN, half a hole": 530.9, "LAK, whole hole": 530.99}, {"member": "cell 3, site 164, O 165 (InGaZn2)", "note": "Its form lies over another that a wider search found at its site.", "r²SCAN, whole hole": 531.62, "r²SCAN, half a hole": 531.46, "LAK, whole hole": 531.53}, {"r²SCAN, whole hole": 531.6, "r²SCAN, half a hole": 531.38, "LAK, whole hole": 531.49}, {"member": "cell 4, site 110, O 93 (In3)", "note": "Its form leaves a lasting rearrangement of the film.", "r²SCAN, whole hole": 531.2, "r²SCAN, half a hole": 531.01}, {"LAK, whole hole": 531.69}, {"member": "cell 4, site 84, O 144 (In3Zn)", "note": "Its form leaves a lasting rearrangement of the film.", "r²SCAN, whole hole": 531.99, "LAK, whole hole": 531.88}, {"note": "Its form leaves a lasting rearrangement of the film.", "LAK, whole hole": 531.58}, {"note": "Its form leaves a lasting rearrangement of the film.", "r²SCAN, whole hole": 531.5, "r²SCAN, half a hole": 531.49}, {"member": "cell 5, site 83, O 157 (InGaZn2)", "r²SCAN, whole hole": 532.19, "r²SCAN, half a hole": 532.03, "LAK, whole hole": 532.16}, {"member": "cell 5, site 89, O 92 (In3Zn)", "note": "Its form leaves a lasting rearrangement of the film. Its form lies over another that a wider search found at its site.", "r²SCAN, whole hole": 531.49, "r²SCAN, half a hole": 531.26, "LAK, whole hole": 531.43}, {"note": "Its form lies over another that a wider search found at its site.", "r²SCAN, whole hole": 531.38, "r²SCAN, half a hole": 531.17}, {"r²SCAN, whole hole": 531.19, "r²SCAN, half a hole": 531.12, "LAK, whole hole": 531.03}, {"member": "cell 6, site 130, O 119 (In2Zn2)", "LAK, whole hole": 531.58}, {"note": "Its form leaves a lasting rearrangement of the film."}, {"member": "cell 6, site 78, O 165 (InZn3)", "note": "Its form leaves a lasting rearrangement of the film. Its form lies over another that a wider search found at its site.", "r²SCAN, half a hole": 531.6, "LAK, whole hole": 531.55}, {"member": "cell 6, site 78, from a later search, O 165 (InZn3)", "note": "Its form leaves a lasting rearrangement of the film. Its form lies over another that a wider search found at its site.", "r²SCAN, whole hole": 531.64, "r²SCAN, half a hole": 531.54, "LAK, whole hole": 531.5}]}, {"quantity": "the mean energy of the most changed O within 4 Å at charge +2, in eV", "methods_and_checks": ["Plane-wave PAW DFT in VASP 6.6.1, with the potentials In_d, Ga_d_GW, Zn, O and H, at 450 eV, in a periodic amorphous cell of about 72 metal atoms, made self-consistent at the one k-point (¼, ¼, ¼). Each run begins with a rough one in PBEsol, which in a charged cell gives a BRMIX warning, as it starts from neutral atoms. Every run is a single point at a structure that r²SCAN relaxed in our DFT code, in a cell that a learned potential had quenched. A defect's structure is a minimum from a search about one site. It needn't be the lowest there, nor its charge the stable one. The cell has one defect for about 100 O, and a uniform background cancels any charge. Its O are matched to the perfect film's by the least movement, which also names any vacant site, and a distance from the defect is from the nearest of that site and its H. The O K edge is the absorption of X-rays by one O's 1s electron, in the dipole approximation, as the mean of three polarisations. The cell is made self-consistent, without spin, with a whole 1s electron or half of one taken from that O and from the cell, in the meta-GGA r²SCAN or LAK. With that density held, the empty levels are found at four special k-points. A line's energy is its level, plus the cost in total energy of the whole hole in the same functional, plus one constant for each method, which puts crystalline ZnO's highest peak at 537.6 eV, the median of seven published spectra, which span 1.1 eV. Lines are Gaussians, 1 eV wide at half height, and there are no vibrations or excitations of a second electron. Everything is for 528 to 548 eV. The edge is where the cross-section first reaches 0.25 Mb, the mean energy is weighted by it, and a peak is a maximum that stands out by 3% of the highest. An initial-state shift is the depth of r²SCAN's 1s level with no hole, less the mean in the perfect cell. For that, the levels of the half of the atoms that lie furthest from the defect are aligned with the perfect cell's. The O is the hydroxyl's, or at a vacancy the one within 4 Å whose level the vacancy changes most, up or down. It's compared with the O at the same site of the perfect film. A film's spectrum would be the mean over all its O. The initial-state shifts aren't corrected for the charged defect's periodic images or background. In, Ga and Zn count as bonded to O within 2.65, 2.35 and 2.5 Å, and to H within 2.45, 2.2 and 2.25, and H to O within 1.3. At three sites in r²SCAN with a whole hole, a 3×3×3 mesh in place of the four k-points changed the cross-section by 1% on average, and moved the edge and peaks by at most 0.1 eV, though a faint peak can come or go. No larger cell was tried, and no second code has repeated a spectrum. Six measured peaks of crystalline β-Ga₂O₃, In₂O₃ and Mg(OH)₂ were compared with our nearest ones. On the scale that we had fixed beforehand, from the highest peaks of ZnO and MgO, r²SCAN's with a whole hole were 1.0 eV off on average, or 30% of the peaks' spacing, which misses our bar of 15%. That matched different peaks of MgO, so after seeing the spectra we set the scale here on ZnO alone. On it the miss is 0.5 eV (15%) with a whole hole in either functional, which is no fresh test. Half a hole does as well on the oxides, but gives no separate first peak in the hydroxide. The heights weren't checked, and we found no measured spectrum of a film like these or of a defect."], "members": [{"note": "Its form leaves a lasting rearrangement of the film. Its form relaxes to another structure in HSE06.", "r²SCAN, whole hole": 538.78, "r²SCAN, half a hole": 538.82, "LAK, whole hole": 538.72}, {"member": "cell 1, site 110, O 148 (In3Zn)", "r²SCAN, whole hole": 537.89, "r²SCAN, half a hole": 538.01, "LAK, whole hole": 537.86}, {"member": "cell 1, site 118, O 144 (In3Zn)", "r²SCAN, whole hole": 538.52, "r²SCAN, half a hole": 538.62}, {"r²SCAN, whole hole": 538.02, "r²SCAN, half a hole": 538.22, "LAK, whole hole": 537.99}, {"note": "Its form leaves a lasting rearrangement of the film.", "r²SCAN, whole hole": 538.18, "LAK, whole hole": 538.13}, {"note": "Its form leaves a lasting rearrangement of the film. Its form lies over another that a wider search found at its site."}, {"note": "Its form leaves a lasting rearrangement of the film. Its form lies over another that a wider search found at its site."}, {"r²SCAN, half a hole": 538.77, "LAK, whole hole": 538.48}, {"member": "cell 2, site 94, O 96 (In2Zn2)"}, {"note": "Its form leaves a lasting rearrangement of the film.", "r²SCAN, half a hole": 538.78, "LAK, whole hole": 538.51}, {"r²SCAN, whole hole": 538.74, "r²SCAN, half a hole": 538.78, "LAK, whole hole": 538.72}, {"r²SCAN, whole hole": 538.21, "r²SCAN, half a hole": 538.2, "LAK, whole hole": 538.17}, {"member": "cell 3, site 164, O 165 (InGaZn2)", "note": "Its form lies over another that a wider search found at its site.", "r²SCAN, whole hole": 538.46, "r²SCAN, half a hole": 538.59, "LAK, whole hole": 538.4}, {"r²SCAN, whole hole": 538.16, "r²SCAN, half a hole": 538.28, "LAK, whole hole": 538.11}, {"member": "cell 4, site 110, O 93 (In3)", "note": "Its form leaves a lasting rearrangement of the film.", "r²SCAN, whole hole": 538.59}, {"r²SCAN, whole hole": 538.64, "r²SCAN, half a hole": 538.99}, {"member": "cell 4, site 84, O 144 (In3Zn)", "note": "Its form leaves a lasting rearrangement of the film.", "r²SCAN, whole hole": 538.12, "r²SCAN, half a hole": 538.22}, {"note": "Its form leaves a lasting rearrangement of the film.", "r²SCAN, whole hole": 538.55, "r²SCAN, half a hole": 538.78, "LAK, whole hole": 538.51}, {"note": "Its form leaves a lasting rearrangement of the film.", "r²SCAN, whole hole": 538.29, "r²SCAN, half a hole": 538.57, "LAK, whole hole": 538.25}, {"member": "cell 5, site 83, O 157 (InGaZn2)", "r²SCAN, whole hole": 538.39, "r²SCAN, half a hole": 538.73}, {"member": "cell 5, site 89, O 92 (In3Zn)", "note": "Its form leaves a lasting rearrangement of the film. Its form lies over another that a wider search found at its site.", "r²SCAN, half a hole": 538.45, "LAK, whole hole": 538.33}, {"note": "Its form lies over another that a wider search found at its site.", "r²SCAN, whole hole": 538.44, "r²SCAN, half a hole": 538.52, "LAK, whole hole": 538.42}, {"r²SCAN, whole hole": 538.08, "r²SCAN, half a hole": 538.18}, {"member": "cell 6, site 130, O 119 (In2Zn2)", "r²SCAN, whole hole": 538.18, "r²SCAN, half a hole": 538.24, "LAK, whole hole": 538.13}, {"note": "Its form leaves a lasting rearrangement of the film."}, {"member": "cell 6, site 78, O 165 (InZn3)", "note": "Its form leaves a lasting rearrangement of the film. Its form lies over another that a wider search found at its site.", "r²SCAN, half a hole": 538.77}, {"member": "cell 6, site 78, from a later search, O 165 (InZn3)", "note": "Its form leaves a lasting rearrangement of the film. Its form lies over another that a wider search found at its site.", "r²SCAN, half a hole": 538.73, "LAK, whole hole": 538.46}]}, {"quantity": "the change from the perfect film in the edge of the most changed O within 4 Å at charge +2, in eV", "methods_and_checks": ["Plane-wave PAW DFT in VASP 6.6.1, with the potentials In_d, Ga_d_GW, Zn, O and H, at 450 eV, in a periodic amorphous cell of about 72 metal atoms, made self-consistent at the one k-point (¼, ¼, ¼). Each run begins with a rough one in PBEsol, which in a charged cell gives a BRMIX warning, as it starts from neutral atoms. Every run is a single point at a structure that r²SCAN relaxed in our DFT code, in a cell that a learned potential had quenched. A defect's structure is a minimum from a search about one site. It needn't be the lowest there, nor its charge the stable one. The cell has one defect for about 100 O, and a uniform background cancels any charge. Its O are matched to the perfect film's by the least movement, which also names any vacant site, and a distance from the defect is from the nearest of that site and its H. The O K edge is the absorption of X-rays by one O's 1s electron, in the dipole approximation, as the mean of three polarisations. The cell is made self-consistent, without spin, with a whole 1s electron or half of one taken from that O and from the cell, in the meta-GGA r²SCAN or LAK. With that density held, the empty levels are found at four special k-points. A line's energy is its level, plus the cost in total energy of the whole hole in the same functional, plus one constant for each method, which puts crystalline ZnO's highest peak at 537.6 eV, the median of seven published spectra, which span 1.1 eV. Lines are Gaussians, 1 eV wide at half height, and there are no vibrations or excitations of a second electron. Everything is for 528 to 548 eV. The edge is where the cross-section first reaches 0.25 Mb, the mean energy is weighted by it, and a peak is a maximum that stands out by 3% of the highest. An initial-state shift is the depth of r²SCAN's 1s level with no hole, less the mean in the perfect cell. For that, the levels of the half of the atoms that lie furthest from the defect are aligned with the perfect cell's. The O is the hydroxyl's, or at a vacancy the one within 4 Å whose level the vacancy changes most, up or down. It's compared with the O at the same site of the perfect film. A film's spectrum would be the mean over all its O. The initial-state shifts aren't corrected for the charged defect's periodic images or background. In, Ga and Zn count as bonded to O within 2.65, 2.35 and 2.5 Å, and to H within 2.45, 2.2 and 2.25, and H to O within 1.3. At three sites in r²SCAN with a whole hole, a 3×3×3 mesh in place of the four k-points changed the cross-section by 1% on average, and moved the edge and peaks by at most 0.1 eV, though a faint peak can come or go. No larger cell was tried, and no second code has repeated a spectrum. Six measured peaks of crystalline β-Ga₂O₃, In₂O₃ and Mg(OH)₂ were compared with our nearest ones. On the scale that we had fixed beforehand, from the highest peaks of ZnO and MgO, r²SCAN's with a whole hole were 1.0 eV off on average, or 30% of the peaks' spacing, which misses our bar of 15%. That matched different peaks of MgO, so after seeing the spectra we set the scale here on ZnO alone. On it the miss is 0.5 eV (15%) with a whole hole in either functional, which is no fresh test. Half a hole does as well on the oxides, but gives no separate first peak in the hydroxide. The heights weren't checked, and we found no measured spectrum of a film like these or of a defect."], "members": [{"note": "Its form leaves a lasting rearrangement of the film. Its form relaxes to another structure in HSE06.", "r²SCAN, whole hole": -0.9, "r²SCAN, half a hole": -0.98, "LAK, whole hole": -0.94}, {"member": "cell 1, site 110, O 148 (In3Zn)", "r²SCAN, half a hole": 0.12}, {"member": "cell 1, site 118, O 144 (In3Zn)", "r²SCAN, whole hole": -0.49, "r²SCAN, half a hole": -0.61, "LAK, whole hole": -0.54}, {"r²SCAN, whole hole": -0.1, "LAK, whole hole": -0.16}, {"note": "Its form leaves a lasting rearrangement of the film.", "r²SCAN, whole hole": -0.61, "r²SCAN, half a hole": -0.74, "LAK, whole hole": -0.6}, {"note": "Its form leaves a lasting rearrangement of the film. Its form lies over another that a wider search found at its site."}, {"note": "Its form leaves a lasting rearrangement of the film. Its form lies over another that a wider search found at its site."}, {"r²SCAN, whole hole": -0.76, "r²SCAN, half a hole": -0.81, "LAK, whole hole": -0.97}, {"member": "cell 2, site 94, O 96 (In2Zn2)"}, {"note": "Its form leaves a lasting rearrangement of the film.", "r²SCAN, whole hole": -0.51, "r²SCAN, half a hole": -0.61, "LAK, whole hole": -0.58}, {"r²SCAN, whole hole": -0.07, "r²SCAN, half a hole": -0.1}, {"r²SCAN, half a hole": -0.22, "LAK, whole hole": -0.26}, {"member": "cell 3, site 164, O 165 (InGaZn2)", "note": "Its form lies over another that a wider search found at its site.", "r²SCAN, whole hole": -0.11, "r²SCAN, half a hole": -0.11, "LAK, whole hole": -0.12}, {"r²SCAN, whole hole": 0.02, "r²SCAN, half a hole": -0.01, "LAK, whole hole": 0.0}, {"member": "cell 4, site 110, O 93 (In3)", "note": "Its form leaves a lasting rearrangement of the film.", "r²SCAN, whole hole": -0.38, "r²SCAN, half a hole": -0.38}, {"r²SCAN, whole hole": -0.11, "r²SCAN, half a hole": -0.05, "LAK, whole hole": -0.23}, {"member": "cell 4, site 84, O 144 (In3Zn)", "note": "Its form leaves a lasting rearrangement of the film.", "r²SCAN, whole hole": 0.05, "r²SCAN, half a hole": 0.01, "LAK, whole hole": 0.0}, {"note": "Its form leaves a lasting rearrangement of the film.", "r²SCAN, whole hole": -0.29, "r²SCAN, half a hole": -0.63}, {"note": "Its form leaves a lasting rearrangement of the film.", "r²SCAN, whole hole": -0.17}, {"member": "cell 5, site 83, O 157 (InGaZn2)", "r²SCAN, whole hole": 0.56, "r²SCAN, half a hole": 0.54, "LAK, whole hole": 0.59}, {"member": "cell 5, site 89, O 92 (In3Zn)", "note": "Its form leaves a lasting rearrangement of the film. Its form lies over another that a wider search found at its site.", "r²SCAN, half a hole": 0.18, "LAK, whole hole": 0.17}, {"note": "Its form lies over another that a wider search found at its site.", "r²SCAN, whole hole": -0.1, "r²SCAN, half a hole": -0.14}, {"r²SCAN, whole hole": -0.89, "r²SCAN, half a hole": -0.82, "LAK, whole hole": -1.02}, {"member": "cell 6, site 130, O 119 (In2Zn2)", "LAK, whole hole": 0.4}, {"note": "Its form leaves a lasting rearrangement of the film."}, {"member": "cell 6, site 78, O 165 (InZn3)", "note": "Its form leaves a lasting rearrangement of the film. Its form lies over another that a wider search found at its site.", "r²SCAN, half a hole": -0.2, "LAK, whole hole": -0.2}, {"member": "cell 6, site 78, from a later search, O 165 (InZn3)", "note": "Its form leaves a lasting rearrangement of the film. Its form lies over another that a wider search found at its site.", "r²SCAN, whole hole": -0.18, "r²SCAN, half a hole": -0.26}]}, {"quantity": "the change from the perfect film in the mean energy of the most changed O within 4 Å at charge +2, in eV", "methods_and_checks": ["Plane-wave PAW DFT in VASP 6.6.1, with the potentials In_d, Ga_d_GW, Zn, O and H, at 450 eV, in a periodic amorphous cell of about 72 metal atoms, made self-consistent at the one k-point (¼, ¼, ¼). Each run begins with a rough one in PBEsol, which in a charged cell gives a BRMIX warning, as it starts from neutral atoms. Every run is a single point at a structure that r²SCAN relaxed in our DFT code, in a cell that a learned potential had quenched. A defect's structure is a minimum from a search about one site. It needn't be the lowest there, nor its charge the stable one. The cell has one defect for about 100 O, and a uniform background cancels any charge. Its O are matched to the perfect film's by the least movement, which also names any vacant site, and a distance from the defect is from the nearest of that site and its H. The O K edge is the absorption of X-rays by one O's 1s electron, in the dipole approximation, as the mean of three polarisations. The cell is made self-consistent, without spin, with a whole 1s electron or half of one taken from that O and from the cell, in the meta-GGA r²SCAN or LAK. With that density held, the empty levels are found at four special k-points. A line's energy is its level, plus the cost in total energy of the whole hole in the same functional, plus one constant for each method, which puts crystalline ZnO's highest peak at 537.6 eV, the median of seven published spectra, which span 1.1 eV. Lines are Gaussians, 1 eV wide at half height, and there are no vibrations or excitations of a second electron. Everything is for 528 to 548 eV. The edge is where the cross-section first reaches 0.25 Mb, the mean energy is weighted by it, and a peak is a maximum that stands out by 3% of the highest. An initial-state shift is the depth of r²SCAN's 1s level with no hole, less the mean in the perfect cell. For that, the levels of the half of the atoms that lie furthest from the defect are aligned with the perfect cell's. The O is the hydroxyl's, or at a vacancy the one within 4 Å whose level the vacancy changes most, up or down. It's compared with the O at the same site of the perfect film. A film's spectrum would be the mean over all its O. The initial-state shifts aren't corrected for the charged defect's periodic images or background. In, Ga and Zn count as bonded to O within 2.65, 2.35 and 2.5 Å, and to H within 2.45, 2.2 and 2.25, and H to O within 1.3. At three sites in r²SCAN with a whole hole, a 3×3×3 mesh in place of the four k-points changed the cross-section by 1% on average, and moved the edge and peaks by at most 0.1 eV, though a faint peak can come or go. No larger cell was tried, and no second code has repeated a spectrum. Six measured peaks of crystalline β-Ga₂O₃, In₂O₃ and Mg(OH)₂ were compared with our nearest ones. On the scale that we had fixed beforehand, from the highest peaks of ZnO and MgO, r²SCAN's with a whole hole were 1.0 eV off on average, or 30% of the peaks' spacing, which misses our bar of 15%. That matched different peaks of MgO, so after seeing the spectra we set the scale here on ZnO alone. On it the miss is 0.5 eV (15%) with a whole hole in either functional, which is no fresh test. Half a hole does as well on the oxides, but gives no separate first peak in the hydroxide. The heights weren't checked, and we found no measured spectrum of a film like these or of a defect."], "members": [{"note": "Its form leaves a lasting rearrangement of the film. Its form relaxes to another structure in HSE06.", "r²SCAN, half a hole": 0.08}, {"member": "cell 1, site 110, O 148 (In3Zn)", "r²SCAN, half a hole": -0.36, "LAK, whole hole": -0.36}, {"member": "cell 1, site 118, O 144 (In3Zn)", "r²SCAN, whole hole": -0.01, "r²SCAN, half a hole": -0.14, "LAK, whole hole": -0.02}, {"r²SCAN, half a hole": -0.17, "LAK, whole hole": -0.17}, {"note": "Its form leaves a lasting rearrangement of the film.", "r²SCAN, whole hole": -0.2, "LAK, whole hole": -0.2}, {"note": "Its form leaves a lasting rearrangement of the film. Its form lies over another that a wider search found at its site."}, {"note": "Its form leaves a lasting rearrangement of the film. Its form lies over another that a wider search found at its site."}, {"r²SCAN, whole hole": 0.09, "r²SCAN, half a hole": 0.03, "LAK, whole hole": 0.07}, {"member": "cell 2, site 94, O 96 (In2Zn2)", "r²SCAN, whole hole": 0.06, "r²SCAN, half a hole": -0.01, "LAK, whole hole": 0.05}, {"note": "Its form leaves a lasting rearrangement of the film."}, {"r²SCAN, whole hole": 0.6, "LAK, whole hole": 0.59}, {"r²SCAN, half a hole": -0.3, "LAK, whole hole": -0.18}, {"member": "cell 3, site 164, O 165 (InGaZn2)", "note": "Its form lies over another that a wider search found at its site.", "r²SCAN, whole hole": -0.38, "LAK, whole hole": -0.38}, {"r²SCAN, whole hole": -0.09}, {"member": "cell 4, site 110, O 93 (In3)", "note": "Its form leaves a lasting rearrangement of the film.", "LAK, whole hole": 0.3}, {"r²SCAN, whole hole": 0.03, "r²SCAN, half a hole": 0.04, "LAK, whole hole": -0.01}, {"member": "cell 4, site 84, O 144 (In3Zn)", "note": "Its form leaves a lasting rearrangement of the film.", "r²SCAN, whole hole": -0.08, "r²SCAN, half a hole": -0.16, "LAK, whole hole": -0.11}, {"note": "Its form leaves a lasting rearrangement of the film.", "r²SCAN, whole hole": 0.1, "r²SCAN, half a hole": -0.01, "LAK, whole hole": 0.12}, {"note": "Its form leaves a lasting rearrangement of the film.", "r²SCAN, whole hole": 0.02, "r²SCAN, half a hole": 0.01, "LAK, whole hole": 0.01}, {"member": "cell 5, site 83, O 157 (InGaZn2)", "r²SCAN, half a hole": -0.23, "LAK, whole hole": -0.46}, {"member": "cell 5, site 89, O 92 (In3Zn)", "note": "Its form leaves a lasting rearrangement of the film. Its form lies over another that a wider search found at its site.", "r²SCAN, whole hole": 0.08, "r²SCAN, half a hole": -0.04, "LAK, whole hole": 0.04}, {"note": "Its form lies over another that a wider search found at its site.", "r²SCAN, half a hole": 0.12, "LAK, whole hole": 0.17}, {"r²SCAN, half a hole": -0.47}, {"member": "cell 6, site 130, O 119 (In2Zn2)"}, {"note": "Its form leaves a lasting rearrangement of the film."}, {"member": "cell 6, site 78, O 165 (InZn3)", "note": "Its form leaves a lasting rearrangement of the film. Its form lies over another that a wider search found at its site.", "r²SCAN, whole hole": 0.08, "r²SCAN, half a hole": 0.1, "LAK, whole hole": 0.08}, {"member": "cell 6, site 78, from a later search, O 165 (InZn3)", "note": "Its form leaves a lasting rearrangement of the film. Its form lies over another that a wider search found at its site.", "r²SCAN, whole hole": 0.03, "r²SCAN, half a hole": 0.06, "LAK, whole hole": 0.04}]}, {"quantity": "the edge of the most changed O within 4 Å at charge 0, in eV", "methods_and_checks": ["Plane-wave PAW DFT in VASP 6.6.1, with the potentials In_d, Ga_d_GW, Zn, O and H, at 450 eV, in a periodic amorphous cell of about 72 metal atoms, made self-consistent at the one k-point (¼, ¼, ¼). Each run begins with a rough one in PBEsol, which in a charged cell gives a BRMIX warning, as it starts from neutral atoms. Every run is a single point at a structure that r²SCAN relaxed in our DFT code, in a cell that a learned potential had quenched. A defect's structure is a minimum from a search about one site. It needn't be the lowest there, nor its charge the stable one. The cell has one defect for about 100 O, and a uniform background cancels any charge. Its O are matched to the perfect film's by the least movement, which also names any vacant site, and a distance from the defect is from the nearest of that site and its H. The O K edge is the absorption of X-rays by one O's 1s electron, in the dipole approximation, as the mean of three polarisations. The cell is made self-consistent, without spin, with a whole 1s electron or half of one taken from that O and from the cell, in the meta-GGA r²SCAN or LAK. With that density held, the empty levels are found at four special k-points. A line's energy is its level, plus the cost in total energy of the whole hole in the same functional, plus one constant for each method, which puts crystalline ZnO's highest peak at 537.6 eV, the median of seven published spectra, which span 1.1 eV. Lines are Gaussians, 1 eV wide at half height, and there are no vibrations or excitations of a second electron. Everything is for 528 to 548 eV. The edge is where the cross-section first reaches 0.25 Mb, the mean energy is weighted by it, and a peak is a maximum that stands out by 3% of the highest. An initial-state shift is the depth of r²SCAN's 1s level with no hole, less the mean in the perfect cell. For that, the levels of the half of the atoms that lie furthest from the defect are aligned with the perfect cell's. The O is the hydroxyl's, or at a vacancy the one within 4 Å whose level the vacancy changes most, up or down. It's compared with the O at the same site of the perfect film. A film's spectrum would be the mean over all its O. In, Ga and Zn count as bonded to O within 2.65, 2.35 and 2.5 Å, and to H within 2.45, 2.2 and 2.25, and H to O within 1.3. At three sites in r²SCAN with a whole hole, a 3×3×3 mesh in place of the four k-points changed the cross-section by 1% on average, and moved the edge and peaks by at most 0.1 eV, though a faint peak can come or go. No larger cell was tried, and no second code has repeated a spectrum. Six measured peaks of crystalline β-Ga₂O₃, In₂O₃ and Mg(OH)₂ were compared with our nearest ones. On the scale that we had fixed beforehand, from the highest peaks of ZnO and MgO, r²SCAN's with a whole hole were 1.0 eV off on average, or 30% of the peaks' spacing, which misses our bar of 15%. That matched different peaks of MgO, so after seeing the spectra we set the scale here on ZnO alone. On it the miss is 0.5 eV (15%) with a whole hole in either functional, which is no fresh test. Half a hole does as well on the oxides, but gives no separate first peak in the hydroxide. The heights weren't checked, and we found no measured spectrum of a film like these or of a defect."], "members": [{"member": "cell 1, site 118, O 98 (In4)", "note": "Its form is shallow in r²SCAN, and may ionise in a larger cell.", "LAK, whole hole": 531.22}, {"note": "Its form is shallow in r²SCAN, and may ionise in a larger cell.", "r²SCAN, whole hole": 532.0, "LAK, whole hole": 531.97}, {"r²SCAN, half a hole": 531.15}, {"note": "Its form is shallow in r²SCAN, and may ionise in a larger cell. Its form relaxes to another structure in HSE06."}, {"member": "cell 3, site 164, O 132 (In3Zn)", "note": "Its form is shallow in r²SCAN, and may ionise in a larger cell.", "r²SCAN, whole hole": 531.1, "r²SCAN, half a hole": 530.89, "LAK, whole hole": 530.99}, {"member": "cell 4, site 110, O 89 (In2Ga)", "r²SCAN, whole hole": 531.64, "r²SCAN, half a hole": 531.37}, {"r²SCAN, whole hole": 530.89, "r²SCAN, half a hole": 530.5, "LAK, whole hole": 530.83}, {"member": "cell 5, site 89, O 92 (In3Zn)", "note": "Its form relaxes to another structure in HSE06.", "r²SCAN, whole hole": 530.71, "r²SCAN, half a hole": 530.35, "LAK, whole hole": 530.65}, {"note": "Its form relaxes to another structure in HSE06."}, {"member": "cell 6, site 78, O 165 (InZn3)", "note": "Its form is shallow in r²SCAN, and may ionise in a larger cell.", "r²SCAN, whole hole": 531.55, "r²SCAN, half a hole": 531.29, "LAK, whole hole": 531.48}]}, {"quantity": "the mean energy of the most changed O within 4 Å at charge 0, in eV", "methods_and_checks": ["Plane-wave PAW DFT in VASP 6.6.1, with the potentials In_d, Ga_d_GW, Zn, O and H, at 450 eV, in a periodic amorphous cell of about 72 metal atoms, made self-consistent at the one k-point (¼, ¼, ¼). Each run begins with a rough one in PBEsol, which in a charged cell gives a BRMIX warning, as it starts from neutral atoms. Every run is a single point at a structure that r²SCAN relaxed in our DFT code, in a cell that a learned potential had quenched. A defect's structure is a minimum from a search about one site. It needn't be the lowest there, nor its charge the stable one. The cell has one defect for about 100 O, and a uniform background cancels any charge. Its O are matched to the perfect film's by the least movement, which also names any vacant site, and a distance from the defect is from the nearest of that site and its H. The O K edge is the absorption of X-rays by one O's 1s electron, in the dipole approximation, as the mean of three polarisations. The cell is made self-consistent, without spin, with a whole 1s electron or half of one taken from that O and from the cell, in the meta-GGA r²SCAN or LAK. With that density held, the empty levels are found at four special k-points. A line's energy is its level, plus the cost in total energy of the whole hole in the same functional, plus one constant for each method, which puts crystalline ZnO's highest peak at 537.6 eV, the median of seven published spectra, which span 1.1 eV. Lines are Gaussians, 1 eV wide at half height, and there are no vibrations or excitations of a second electron. Everything is for 528 to 548 eV. The edge is where the cross-section first reaches 0.25 Mb, the mean energy is weighted by it, and a peak is a maximum that stands out by 3% of the highest. An initial-state shift is the depth of r²SCAN's 1s level with no hole, less the mean in the perfect cell. For that, the levels of the half of the atoms that lie furthest from the defect are aligned with the perfect cell's. The O is the hydroxyl's, or at a vacancy the one within 4 Å whose level the vacancy changes most, up or down. It's compared with the O at the same site of the perfect film. A film's spectrum would be the mean over all its O. In, Ga and Zn count as bonded to O within 2.65, 2.35 and 2.5 Å, and to H within 2.45, 2.2 and 2.25, and H to O within 1.3. At three sites in r²SCAN with a whole hole, a 3×3×3 mesh in place of the four k-points changed the cross-section by 1% on average, and moved the edge and peaks by at most 0.1 eV, though a faint peak can come or go. No larger cell was tried, and no second code has repeated a spectrum. Six measured peaks of crystalline β-Ga₂O₃, In₂O₃ and Mg(OH)₂ were compared with our nearest ones. On the scale that we had fixed beforehand, from the highest peaks of ZnO and MgO, r²SCAN's with a whole hole were 1.0 eV off on average, or 30% of the peaks' spacing, which misses our bar of 15%. That matched different peaks of MgO, so after seeing the spectra we set the scale here on ZnO alone. On it the miss is 0.5 eV (15%) with a whole hole in either functional, which is no fresh test. Half a hole does as well on the oxides, but gives no separate first peak in the hydroxide. The heights weren't checked, and we found no measured spectrum of a film like these or of a defect."], "members": [{"r²SCAN, whole hole": 538.67, "r²SCAN, half a hole": 538.94, "LAK, whole hole": 538.63}, {"member": "cell 1, site 118, O 98 (In4)", "note": "Its form is shallow in r²SCAN, and may ionise in a larger cell.", "r²SCAN, whole hole": 538.44, "r²SCAN, half a hole": 538.42, "LAK, whole hole": 538.47}, {"r²SCAN, whole hole": 538.02, "r²SCAN, half a hole": 538.22, "LAK, whole hole": 538.02}, {"r²SCAN, half a hole": 538.86, "LAK, whole hole": 538.52}, {"note": "Its form is shallow in r²SCAN, and may ionise in a larger cell.", "r²SCAN, whole hole": 538.32, "LAK, whole hole": 538.27}, {"r²SCAN, whole hole": 538.86, "r²SCAN, half a hole": 539.18, "LAK, whole hole": 538.82}, {"note": "Its form is shallow in r²SCAN, and may ionise in a larger cell. Its form relaxes to another structure in HSE06."}, {"r²SCAN, whole hole": 538.59, "LAK, whole hole": 538.61}, {"r²SCAN, whole hole": 538.8, "r²SCAN, half a hole": 539.08, "LAK, whole hole": 538.79}, {"LAK, whole hole": 538.39}, {"member": "cell 3, site 164, O 132 (In3Zn)", "note": "Its form is shallow in r²SCAN, and may ionise in a larger cell.", "r²SCAN, whole hole": 538.16, "r²SCAN, half a hole": 538.17, "LAK, whole hole": 538.14}, {"r²SCAN, whole hole": 537.97, "r²SCAN, half a hole": 538.06, "LAK, whole hole": 537.96}, {"member": "cell 4, site 110, O 89 (In2Ga)", "r²SCAN, whole hole": 538.47}, {"r²SCAN, whole hole": 538.08, "r²SCAN, half a hole": 538.21, "LAK, whole hole": 538.06}, {"r²SCAN, whole hole": 538.4, "r²SCAN, half a hole": 538.61, "LAK, whole hole": 538.34}, {"r²SCAN, half a hole": 538.55, "LAK, whole hole": 538.47}, {"r²SCAN, whole hole": 538.41, "LAK, whole hole": 538.38}, {"r²SCAN, whole hole": 538.2, "LAK, whole hole": 538.17}, {"member": "cell 5, site 89, O 92 (In3Zn)", "note": "Its form relaxes to another structure in HSE06.", "r²SCAN, whole hole": 538.11, "r²SCAN, half a hole": 538.16, "LAK, whole hole": 538.11}, {"note": "Its form relaxes to another structure in HSE06.", "LAK, whole hole": 537.96}, {"member": "cell 6, site 78, O 165 (InZn3)", "note": "Its form is shallow in r²SCAN, and may ionise in a larger cell.", "r²SCAN, whole hole": 538.47, "r²SCAN, half a hole": 538.59, "LAK, whole hole": 538.41}]}, {"quantity": "the change from the perfect film in the edge of the most changed O within 4 Å at charge 0, in eV", "methods_and_checks": ["Plane-wave PAW DFT in VASP 6.6.1, with the potentials In_d, Ga_d_GW, Zn, O and H, at 450 eV, in a periodic amorphous cell of about 72 metal atoms, made self-consistent at the one k-point (¼, ¼, ¼). Each run begins with a rough one in PBEsol, which in a charged cell gives a BRMIX warning, as it starts from neutral atoms. Every run is a single point at a structure that r²SCAN relaxed in our DFT code, in a cell that a learned potential had quenched. A defect's structure is a minimum from a search about one site. It needn't be the lowest there, nor its charge the stable one. The cell has one defect for about 100 O, and a uniform background cancels any charge. Its O are matched to the perfect film's by the least movement, which also names any vacant site, and a distance from the defect is from the nearest of that site and its H. The O K edge is the absorption of X-rays by one O's 1s electron, in the dipole approximation, as the mean of three polarisations. The cell is made self-consistent, without spin, with a whole 1s electron or half of one taken from that O and from the cell, in the meta-GGA r²SCAN or LAK. With that density held, the empty levels are found at four special k-points. A line's energy is its level, plus the cost in total energy of the whole hole in the same functional, plus one constant for each method, which puts crystalline ZnO's highest peak at 537.6 eV, the median of seven published spectra, which span 1.1 eV. Lines are Gaussians, 1 eV wide at half height, and there are no vibrations or excitations of a second electron. Everything is for 528 to 548 eV. The edge is where the cross-section first reaches 0.25 Mb, the mean energy is weighted by it, and a peak is a maximum that stands out by 3% of the highest. An initial-state shift is the depth of r²SCAN's 1s level with no hole, less the mean in the perfect cell. For that, the levels of the half of the atoms that lie furthest from the defect are aligned with the perfect cell's. The O is the hydroxyl's, or at a vacancy the one within 4 Å whose level the vacancy changes most, up or down. It's compared with the O at the same site of the perfect film. A film's spectrum would be the mean over all its O. In, Ga and Zn count as bonded to O within 2.65, 2.35 and 2.5 Å, and to H within 2.45, 2.2 and 2.25, and H to O within 1.3. At three sites in r²SCAN with a whole hole, a 3×3×3 mesh in place of the four k-points changed the cross-section by 1% on average, and moved the edge and peaks by at most 0.1 eV, though a faint peak can come or go. No larger cell was tried, and no second code has repeated a spectrum. Six measured peaks of crystalline β-Ga₂O₃, In₂O₃ and Mg(OH)₂ were compared with our nearest ones. On the scale that we had fixed beforehand, from the highest peaks of ZnO and MgO, r²SCAN's with a whole hole were 1.0 eV off on average, or 30% of the peaks' spacing, which misses our bar of 15%. That matched different peaks of MgO, so after seeing the spectra we set the scale here on ZnO alone. On it the miss is 0.5 eV (15%) with a whole hole in either functional, which is no fresh test. Half a hole does as well on the oxides, but gives no separate first peak in the hydroxide. The heights weren't checked, and we found no measured spectrum of a film like these or of a defect."], "members": [{"r²SCAN, whole hole": -0.68, "r²SCAN, half a hole": -0.87, "LAK, whole hole": -0.63}, {"member": "cell 1, site 118, O 98 (In4)", "note": "Its form is shallow in r²SCAN, and may ionise in a larger cell."}, {"r²SCAN, whole hole": 0.01, "r²SCAN, half a hole": -0.01, "LAK, whole hole": 0.02}, {"r²SCAN, whole hole": -0.2, "r²SCAN, half a hole": -0.14, "LAK, whole hole": -0.17}, {"note": "Its form is shallow in r²SCAN, and may ionise in a larger cell.", "r²SCAN, whole hole": 0.01, "r²SCAN, half a hole": -0.09, "LAK, whole hole": 0.05}, {"r²SCAN, whole hole": -1.09, "r²SCAN, half a hole": -1.55, "LAK, whole hole": -1.1}, {"note": "Its form is shallow in r²SCAN, and may ionise in a larger cell. Its form relaxes to another structure in HSE06."}, {"LAK, whole hole": -0.23}, {"r²SCAN, whole hole": 0.17, "r²SCAN, half a hole": 0.23, "LAK, whole hole": 0.14}, {"r²SCAN, half a hole": -0.5, "LAK, whole hole": -0.32}, {"member": "cell 3, site 164, O 132 (In3Zn)", "note": "Its form is shallow in r²SCAN, and may ionise in a larger cell.", "r²SCAN, whole hole": -0.5, "r²SCAN, half a hole": -0.52, "LAK, whole hole": -0.55}, {"r²SCAN, whole hole": -0.59, "r²SCAN, half a hole": -0.66, "LAK, whole hole": -0.6}, {"member": "cell 4, site 110, O 89 (In2Ga)", "r²SCAN, half a hole": -0.47, "LAK, whole hole": -0.26}, {"r²SCAN, whole hole": -0.16, "r²SCAN, half a hole": -0.18, "LAK, whole hole": -0.18}, {"r²SCAN, half a hole": -0.54, "LAK, whole hole": -0.4}, {"r²SCAN, whole hole": -0.72, "r²SCAN, half a hole": -0.92, "LAK, whole hole": -0.72}, {"r²SCAN, whole hole": -0.01, "LAK, whole hole": 0.0}, {"r²SCAN, whole hole": -0.46, "r²SCAN, half a hole": -0.61, "LAK, whole hole": -0.48}, {"member": "cell 5, site 89, O 92 (In3Zn)", "note": "Its form relaxes to another structure in HSE06.", "r²SCAN, whole hole": -0.58, "r²SCAN, half a hole": -0.72, "LAK, whole hole": -0.61}, {"note": "Its form relaxes to another structure in HSE06.", "r²SCAN, whole hole": -0.22, "r²SCAN, half a hole": -0.32, "LAK, whole hole": -0.22}, {"member": "cell 6, site 78, O 165 (InZn3)", "note": "Its form is shallow in r²SCAN, and may ionise in a larger cell.", "r²SCAN, half a hole": -0.51}]}, {"quantity": "the change from the perfect film in the mean energy of the most changed O within 4 Å at charge 0, in eV", "methods_and_checks": ["Plane-wave PAW DFT in VASP 6.6.1, with the potentials In_d, Ga_d_GW, Zn, O and H, at 450 eV, in a periodic amorphous cell of about 72 metal atoms, made self-consistent at the one k-point (¼, ¼, ¼). Each run begins with a rough one in PBEsol, which in a charged cell gives a BRMIX warning, as it starts from neutral atoms. Every run is a single point at a structure that r²SCAN relaxed in our DFT code, in a cell that a learned potential had quenched. A defect's structure is a minimum from a search about one site. It needn't be the lowest there, nor its charge the stable one. The cell has one defect for about 100 O, and a uniform background cancels any charge. Its O are matched to the perfect film's by the least movement, which also names any vacant site, and a distance from the defect is from the nearest of that site and its H. The O K edge is the absorption of X-rays by one O's 1s electron, in the dipole approximation, as the mean of three polarisations. The cell is made self-consistent, without spin, with a whole 1s electron or half of one taken from that O and from the cell, in the meta-GGA r²SCAN or LAK. With that density held, the empty levels are found at four special k-points. A line's energy is its level, plus the cost in total energy of the whole hole in the same functional, plus one constant for each method, which puts crystalline ZnO's highest peak at 537.6 eV, the median of seven published spectra, which span 1.1 eV. Lines are Gaussians, 1 eV wide at half height, and there are no vibrations or excitations of a second electron. Everything is for 528 to 548 eV. The edge is where the cross-section first reaches 0.25 Mb, the mean energy is weighted by it, and a peak is a maximum that stands out by 3% of the highest. An initial-state shift is the depth of r²SCAN's 1s level with no hole, less the mean in the perfect cell. For that, the levels of the half of the atoms that lie furthest from the defect are aligned with the perfect cell's. The O is the hydroxyl's, or at a vacancy the one within 4 Å whose level the vacancy changes most, up or down. It's compared with the O at the same site of the perfect film. A film's spectrum would be the mean over all its O. In, Ga and Zn count as bonded to O within 2.65, 2.35 and 2.5 Å, and to H within 2.45, 2.2 and 2.25, and H to O within 1.3. At three sites in r²SCAN with a whole hole, a 3×3×3 mesh in place of the four k-points changed the cross-section by 1% on average, and moved the edge and peaks by at most 0.1 eV, though a faint peak can come or go. No larger cell was tried, and no second code has repeated a spectrum. Six measured peaks of crystalline β-Ga₂O₃, In₂O₃ and Mg(OH)₂ were compared with our nearest ones. On the scale that we had fixed beforehand, from the highest peaks of ZnO and MgO, r²SCAN's with a whole hole were 1.0 eV off on average, or 30% of the peaks' spacing, which misses our bar of 15%. That matched different peaks of MgO, so after seeing the spectra we set the scale here on ZnO alone. On it the miss is 0.5 eV (15%) with a whole hole in either functional, which is no fresh test. Half a hole does as well on the oxides, but gives no separate first peak in the hydroxide. The heights weren't checked, and we found no measured spectrum of a film like these or of a defect."], "members": [{"r²SCAN, whole hole": 0.08, "r²SCAN, half a hole": 0.07, "LAK, whole hole": 0.07}, {"member": "cell 1, site 118, O 98 (In4)", "note": "Its form is shallow in r²SCAN, and may ionise in a larger cell.", "LAK, whole hole": -0.14}, {"r²SCAN, whole hole": -0.14, "r²SCAN, half a hole": -0.17, "LAK, whole hole": -0.14}, {"r²SCAN, whole hole": 0.04, "r²SCAN, half a hole": -0.05, "LAK, whole hole": 0.05}, {"note": "Its form is shallow in r²SCAN, and may ionise in a larger cell.", "r²SCAN, whole hole": -0.39, "r²SCAN, half a hole": -0.54, "LAK, whole hole": -0.39}, {"r²SCAN, half a hole": 0.07}, {"note": "Its form is shallow in r²SCAN, and may ionise in a larger cell. Its form relaxes to another structure in HSE06.", "r²SCAN, whole hole": 0.08, "r²SCAN, half a hole": 0.06, "LAK, whole hole": 0.07}, {"r²SCAN, whole hole": 0.1, "r²SCAN, half a hole": 0.07, "LAK, whole hole": 0.11}, {"LAK, whole hole": -0.29}, {"member": "cell 3, site 164, O 132 (In3Zn)", "note": "Its form is shallow in r²SCAN, and may ionise in a larger cell.", "r²SCAN, half a hole": -0.5}, {"r²SCAN, half a hole": 0.07}, {"member": "cell 4, site 110, O 89 (In2Ga)", "r²SCAN, whole hole": 0.02, "r²SCAN, half a hole": -0.04, "LAK, whole hole": 0.02}, {"r²SCAN, whole hole": -0.16, "r²SCAN, half a hole": -0.2}, {"r²SCAN, whole hole": 0.02, "r²SCAN, half a hole": -0.07, "LAK, whole hole": 0.01}, {"r²SCAN, whole hole": 0.18, "r²SCAN, half a hole": 0.1, "LAK, whole hole": 0.17}, {"r²SCAN, whole hole": 0.11, "r²SCAN, half a hole": -0.06, "LAK, whole hole": 0.1}, {"member": "cell 5, site 89, O 92 (In3Zn)", "note": "Its form relaxes to another structure in HSE06.", "r²SCAN, whole hole": -0.17, "LAK, whole hole": -0.18}, {"note": "Its form relaxes to another structure in HSE06.", "r²SCAN, whole hole": 0.07, "r²SCAN, half a hole": 0.03, "LAK, whole hole": 0.07}, {"member": "cell 6, site 78, O 165 (InZn3)", "note": "Its form is shallow in r²SCAN, and may ionise in a larger cell.", "r²SCAN, whole hole": -0.03, "r²SCAN, half a hole": -0.08, "LAK, whole hole": -0.01}]}]}